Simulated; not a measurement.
{"formula": "Ba3Rh7B2", "space_group": "R-3m", "property": "Bader charges", "method": {"name": "r²SCAN, with Bader's analysis of the density", "program": "our DFT code", "known_error": "In our tests on over 100 crystals, our DFT code's and VASP's mean charges of an element differed by 0.01 e in the median, and by about 0.3 e at most, in perchlorates, where our DFT code's match a calculation with all the electrons."}, "notes": ["Sites are numbered by element in the order of the structure's list, and are given only where an element's atoms differ by 0.05 e or more.", "A Bader charge is not an oxidation state: in a salt it's usually smaller, and in an alloy it also counts how the atoms share the space.", "Our own script averages the atoms' charges, and gives any maximum of the density on a bond between two like atoms of a non-metal or metalloid to those atoms.", "Electrons between the atoms, as in an electride, count as an atom's unless the density has a maximum there."], "values": {"mean_charges_e": {"Ba": 1.12, "Rh": -0.49, "B": 0.05}, "charges_of_unlike_sites_e": {"Ba1": 1.17, "Ba2": 1.09, "Rh1": -0.68, "Rh2": -0.46}, "mean_basin_volumes_Å3": {"Ba": 21.7, "Rh": 18.5, "B": 7.3}}, "structure": {"cell": {"a": 5.632, "c": 22.891}, "sites": [["Ba", "3a", 0, 0, 0], ["Ba", "6c", 0, 0, 0.1446], ["Rh", "3b", 0, 0, 0.5], ["Rh", "18h", 0.1603, 0.8397, 0.3966], ["B", "6c", 0, 0, 0.3304]], "relaxed_in": "r²SCAN", "starting_structure": "a calculated one from the Open Quantum Materials Database"}, "ground_state": {"method": "r²SCAN", "program": "our DFT code", "energy_above_hull_meV_per_atom": 0, "magnetic_order": "none"}, "run_times": {"this_property": ["Our DFT code, r²SCAN single point with Bader charges (12 atoms, 500 k-points): 37 s on 4 vCPUs (AMD EPYC)."]}}